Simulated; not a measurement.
{"formula": "Tl2HgSnI4", "space_group": "C2/m", "property": "spin–orbit splittings at the band edges", "method": {"name": "r²SCAN with spin–orbit coupling", "program": "dft", "known_error": "In our tests on 11 semiconductors with no atom heavier than tellurium, r²SCAN's split-off energies were typically 5% under the measured ones (in Carrier and Wei, arXiv:cond-mat/0403409), while its gaps are usually too narrow, and its spin splittings have had only one test against measurement (Sakano et al., arXiv:1205.3005)."}, "notes": ["The bands, and so the gap, were made self-consistent with spin–orbit coupling, with no atom moved.", "The crystal has an inversion, which with time reversal keeps every level twofold, so no band's spins are split.", "Coordinates of k are in the reciprocal axes of the conventional cell.", "The remaining notes are on the crystal's structure and ground state.", "Without spin–orbit coupling, the gap in r²SCAN+rVV10 of a halide of Tl or Pb is typically about 10% too narrow.", "With spin–orbit coupling a gap in r²SCAN+rVV10 is usually too narrow, so it needn't be nearer the real one than the gap without."], "values": {"r²SCAN_gap_without_the_coupling_eV": 1.55, "r²SCAN_gap_with_the_coupling_eV": 1.35, "valence_top_at": "near k = (0, 0.32, 0.5)", "conduction_bottom_at": "zone-boundary point k = (0.5, 0.5, −0.5)", "valence_spin_splitting_meV": 0, "valence_spin_splitting_coefficient_α_eV_Å": 0, "conduction_spin_splitting_meV": 0, "conduction_spin_splitting_coefficient_α_eV_Å": 0}, "structure": {"cell": {"a": 13.946, "b": 4.701, "c": 9.936, "beta": 112.06}, "sites": [["Tl", "4i", 0.3189, 0, 0.8047], ["Hg", "2a", 0, 0, 0], ["Sn", "2d", 0, 0.5, 0.5], ["I", "4i", 0.1263, 0, 0.4296], ["I", "4i", 0.3492, 0, 0.1734]], "relaxed_in": "r²SCAN+rVV10", "starting_structure": "a calculated one from the Alexandria database"}, "ground_state": {"method": "r²SCAN+rVV10", "program": "dft", "energy_above_hull_meV_per_atom": 31, "magnetic_order": "none"}, "notes_on_the_results": {"notes": ["Without the coupling, neither edge is a threefold level that lies clear of the other bands, so no split-off energy is given."]}, "run_times": {"this_property": ["r²SCAN single point, 2 runs (8 atoms): 11 s (36 k-points) and 27 s (120 k-points) on 4 vCPUs (Intel Xeon).", "r²SCAN single point with band energies (8 atoms, 36 k-points, bands at 87 k-points): 10 s on 16 vCPUs (Intel Xeon).", "r²SCAN single point with band energies, 2 runs (8 atoms, 36 k-points): 18 s (bands at 30 k-points) and 28 s (bands at 38 k-points) on 4 vCPUs (Intel Xeon).", "r²SCAN+SOC single point with band energies (8 atoms, 36 k-points, with a search for the band edges over many further k-points): 20 s on 16 vCPUs (Intel Xeon).", "Together these used 14 vCPU-minutes."]}}